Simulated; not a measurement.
{"formula": "SrPtAs", "space_group": "P6_3/mmc", "property": "plasma frequency and Fermi velocity", "method": {"name": "r²SCAN", "program": "The DFT code and BoltzTraP2 26.3.1", "known_error": "In our tests on 28 metals, its plasma frequencies missed the measured ones by 13% in the median and were mostly too high, most of all in the magnets Fe and FeSn, at 1.7 and 2.6 times the measured."}, "notes": ["BoltzTraP2 interpolated the bands from 312 irreducible k-points. The sums over the Fermi surface are at 300 K, without spin–orbit coupling. The plasma frequency is Drude's, unscreened. All electrons are taken to have one mean free path λ, which isn't calculated. Correlations that make electrons heavier are left out.", "The remaining notes are on the crystal's structure and ground state.", "A real form can lie above another if it is made at high pressure or temperature. DFT can also misrank two forms, as r²SCAN puts rutile above anatase, and hcp Co above bcc."], "structure": {"cell": {"a": 4.264, "c": 9.022}, "sites": [["Sr", "2a", 0, 0, 0], ["Pt", "2c", "1/3", "2/3", 0.25], ["As", "2d", "1/3", "2/3", 0.75]], "relaxed_in": "r²SCAN", "starting_structure": "a calculated one from the Materials Project"}, "values": {"plasma_frequency_eV": 4.8, "rms_fermi_velocity_1e5_m_per_s": 5.72, "resistivity_times_mean_free_path_1e-16_ohm_m2": 15.1, "lowest_plasma_frequency_eV": 1.46, "highest_plasma_frequency_eV": 5.79, "resistivity_times_mean_free_path_along_best_axis_1e-16_ohm_m2": 10.8, "resistivity_times_mean_free_path_along_worst_axis_1e-16_ohm_m2": 79.1}, "ground_state": {"method": "r²SCAN", "program": "dft", "energy_above_hull_meV_per_atom": 15, "magnetic_order": "none"}, "notes_on_the_results": {"notes": ["The plasma frequency is 5.79 eV in the ab plane and 1.46 along c, with a root mean square of 4.80.", "The resistivity times λ is 10.8 × 10⁻¹⁶ Ω m² in the ab plane and 79.1 along c, with a harmonic mean of 15.1.", "The remaining notes are on the crystal's structure and ground state.", "The crystal lies 15 meV per atom above another structure of this formula, one from Alexandria in space group I4_1md."]}, "run_times": {"this_property": ["r²SCAN single point with band energies, 2 runs (6 atoms, 405 k-points): 13 s (bands at 48 k-points) and 23 s (bands at 150 k-points) on 4 vCPUs (AMD EPYC).", "r²SCAN single point with band energies, 3 runs (6 atoms, 405 k-points): from 6 s (bands at 320 k-points) to 16 s (bands at 312 k-points) on 16 vCPUs, summing to 36 s.", "BoltzTraP2, band interpolation and Boltzmann transport, 3 runs (6 atoms, 4 bands): from 6 s (150 irreducible k-points) to 7 s (48 irreducible k-points) on 4 vCPUs (AMD EPYC), summing to 19 s.", "Together these used 13 vCPU-minutes."]}}